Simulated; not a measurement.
{"formula": "RhCu7", "space_group": "Fm-3m", "property": "Bader charges", "method": {"name": "r²SCAN, with Bader's analysis of the density", "program": "our DFT code", "known_error": "In our tests on over 100 crystals, our DFT code's and VASP's mean charges of an element differed by 0.01 e in the median, and by about 0.3 e at most, in perchlorates, where our DFT code's match a calculation with all the electrons."}, "notes": ["A Bader charge is not an oxidation state: in a salt it's usually smaller, and in an alloy it also counts how the atoms share the space.", "Our own script averages the atoms' charges, and gives any maximum of the density on a bond between two like atoms of a non-metal or metalloid to those atoms.", "Electrons between the atoms, as in an electride, count as an atom's unless the density has a maximum there."], "values": {"mean_charges_e": {"Rh": -0.45, "Cu": 0.06}, "mean_basin_volumes_Å3": {"Rh": 15.4, "Cu": 11.3}}, "structure": {"cell": {"a": 7.232}, "sites": [["Rh", "4a", 0, 0, 0], ["Cu", "4b", 0.5, 0.5, 0.5], ["Cu", "24d", 0, 0.25, 0.25]], "relaxed_in": "r²SCAN", "starting_structure": "a calculated one from the Alexandria database"}, "ground_state": {"method": "r²SCAN", "program": "our DFT code", "energy_above_hull_meV_per_atom": 2, "magnetic_order": "none"}, "run_times": {"this_property": ["Our DFT code, r²SCAN single point with Bader charges (8 atoms, 1,024 k-points): 15 s on 4 vCPUs (AMD EPYC)."]}}